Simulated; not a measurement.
{"formula": "ScInAl", "space_group": "P-6m2", "property": "Bader charges", "method": {"name": "r²SCAN, with Bader's analysis of the density", "program": "our DFT code", "known_error": "In our tests on over 100 crystals, our DFT code's and VASP's mean charges of an element differed by 0.01 e in the median, and by about 0.3 e at most, in perchlorates, where our DFT code's match a calculation with all the electrons."}, "notes": ["A Bader charge is not an oxidation state: in a salt it's usually smaller, and in an alloy it also counts how the atoms share the space.", "Our own script averages the atoms' charges, and gives any maximum of the density on a bond between two like atoms of a non-metal or metalloid to those atoms.", "Electrons between the atoms, as in an electride, count as an atom's unless the density has a maximum there."], "structure": {"cell": {"a": 4.645, "c": 3.266}, "sites": [["Sc", "1a", 0, 0, 0], ["In", "1d", "1/3", "2/3", 0.5], ["Al", "1f", "2/3", "1/3", 0.5]], "relaxed_in": "r²SCAN", "starting_structure": "a calculated one from the Alexandria database"}, "values": {"mean_charges_e": {"Sc": 1.33, "In": -1.53, "Al": 0.2}, "mean_basin_volumes_Å3": {"Sc": 13.1, "In": 29.8, "Al": 18.1}}, "ground_state": {"method": "r²SCAN", "program": "our DFT code", "energy_above_hull_meV_per_atom": 86, "magnetic_order": "none"}, "run_times": {"this_property": ["Our DFT code, r²SCAN single point with Bader charges (3 atoms, 3,920 k-points): 30 s on 4 vCPUs (Intel Xeon)."]}}